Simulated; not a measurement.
{"formula": "C10H15N3O4", "space_group": "Pc", "property": "relaxed structure and formation energy", "method": {"name": "r²SCAN+rVV10", "program": "dft", "known_error": "On molecular and organic crystals with hydrogen in our tests, none with a Hubbard U, it put 14 formation energies 0.1 eV per atom below their measured enthalpies, and made volumes 5% too small, on average. Its competing phases and elements may have used any of our builds. Put on one zero, their energies agreed within 0.13 meV per atom in nine of ten, but about one magnetic run in fifty ended in another state."}, "notes": ["The hull is built from a list of measured and predicted phases of these elements, in the same method. Most of those were relaxed by a learned potential and then loosely by DFT, which in a few left the potential's cell as it was.", "The formation energy leaves out zero-point energy, which matters with so much hydrogen, and in our tests those of compounds rich in N–H bonds lay 0.06 to 0.19 eV per atom below their measured enthalpies.", "The cohesive energy is relative to free atoms, and not to free molecules.", "An organic compound can lie far above the hull and still keep, since its bonds change only over high barriers.", "The groups are judged by their atoms' distances, and leave out bonds to metals.", "A label such as C1 counts that element's sites, in the structure's order.", "The formation energy is relative to graphite, H₂ molecules, O₂ molecules and N₂ molecules.", "Our list of phases has no other structure of this formula, so none was compared."], "caution": "Some of these results are doubtful; see the notes after them.", "structure": {"cell": {"a": 5.58, "b": 10.8, "c": 9.429, "beta": 102.55}, "sites": [["C", "2a", 0, 0.0105, 0], ["C", "2a", 0.0192, 0.3352, 0.7367], ["C", "2a", 0.0259, 0.1407, 0.991], ["C", "2a", 0.2082, 0.313, 0.8777], ["C", "2a", 0.4056, 0.351, 0.4532], ["C", "2a", 0.5479, 0.4167, 0.3563], ["C", "2a", 0.6977, 0.0391, 0.1429], ["C", "2a", 0.7164, 0.1679, 0.1331], ["C", "2a", 0.8369, 0.0391, 0.5735], ["C", "2a", 0.8758, 0.2181, 0.0566], ["H", "2a", 0.0759, 0.2864, 0.6481], ["H", "2a", 0.1101, 0.0487, 0.4463], ["H", "2a", 0.1585, 0.4892, 0.2027], ["H", "2a", 0.1806, 0.3752, 0.964], ["H", "2a", 0.208, 0.3545, 0.4094], ["H", "2a", 0.2845, 0.1242, 0.8702], ["H", "2a", 0.3937, 0.3292, 0.8617], ["H", "2a", 0.4499, 0.3899, 0.5626], ["H", "2a", 0.4602, 0.2535, 0.4599], ["H", "2a", 0.601, 0.2269, 0.1826], ["H", "2a", 0.8116, 0.1379, 0.5781], ["H", "2a", 0.8407, 0.2993, 0.7469], ["H", "2a", 0.8831, 0.3176, 0.0451], ["H", "2a", 0.8839, 0.4713, 0.5909], ["H", "2a", 0.896, 0.5109, 0.7697], ["O", "2a", 0.4178, 0.055, 0.2881], ["O", "2a", 0.4483, 0.4383, 0.2258], ["O", "2a", 0.5118, 0.1283, 0.7228], ["O", "2a", 0.7701, 0.4451, 0.4112], ["N", "2a", 0.1931, 0.1856, 0.9208], ["N", "2a", 0.5342, 0.0133, 0.7214], ["N", "2a", 0.988, 0.4676, 0.6973]], "relaxed_in": "r²SCAN+rVV10", "before_relaxation": {"source": "a measured one from the Crystallography Open Database", "space_group": "Pc", "cell": {"a": 5.608, "b": 11.314, "c": 9.573, "beta": 101.78}, "sites": [["C", "2a", 0, 0.0203, 0], ["C", "2a", 0.0138, 0.3329, 0.738], ["C", "2a", 0.0218, 0.1422, 0.9899], ["C", "2a", 0.1967, 0.3094, 0.8746], ["C", "2a", 0.4221, 0.3504, 0.444], ["C", "2a", 0.5648, 0.4242, 0.3588], ["C", "2a", 0.7037, 0.0429, 0.1421], ["C", "2a", 0.7175, 0.1641, 0.1331], ["C", "2a", 0.8422, 0.0284, 0.5734], ["C", "2a", 0.8731, 0.2143, 0.0566], ["H", "2a", 0.0599, 0.2885, 0.661], ["H", "2a", 0.0954, 0.0287, 0.4557], ["H", "2a", 0.1367, 0.493, 0.2005], ["H", "2a", 0.1641, 0.361, 0.9495], ["H", "2a", 0.2534, 0.3499, 0.3973], ["H", "2a", 0.2617, 0.136, 0.8735], ["H", "2a", 0.3597, 0.3262, 0.8603], ["H", "2a", 0.4381, 0.3834, 0.5379], ["H", "2a", 0.4837, 0.271, 0.4512], ["H", "2a", 0.6217, 0.2117, 0.1786], ["H", "2a", 0.8273, 0.1101, 0.5773], ["H", "2a", 0.8549, 0.3051, 0.7488], ["H", "2a", 0.8804, 0.2961, 0.0487], ["H", "2a", 0.8977, 0.461, 0.5995], ["H", "2a", 0.9037, 0.498, 0.7645], ["O", "2a", 0.4222, 0.0545, 0.2869], ["O", "2a", 0.4662, 0.4559, 0.2365], ["O", "2a", 0.5178, 0.1191, 0.7197], ["O", "2a", 0.7815, 0.4473, 0.4124], ["N", "2a", 0.1818, 0.1883, 0.9165], ["N", "2a", 0.5375, 0.0096, 0.7217], ["N", "2a", 0.997, 0.4598, 0.6998]]}}, "values": {"formation_energy_eV_per_atom": -0.283, "energy_above_hull_meV_per_atom": 239, "cohesive_energy_eV_per_atom": 4.59, "band_gap_eV": 1.95, "gap_is_direct": false, "least_direct_gap_eV": 2.15, "density_g_per_cm3": 1.44, "volume_Å3_per_atom": 8.67, "magnetic_order": "none", "covalent_groups_of_non_metals_per_formula_unit": {"C8H12N3O2": 1, "C2H3O2": 1}, "dimensions_of_bonding": 0, "is_polar": true, "nearest_neighbours_Å": {"H–N": 1.02, "C–H": 1.08, "O–N": 1.24, "C–O": 1.26, "C–N": 1.35}, "neighbours": {"C1, C8, C9 and C10": "1 H at 1.08 Å and 2 C at 1.37 to 1.42 Å (C–C–C 120 to 121°)", "C2 and C4": "2 H at 1.09 Å (107 to 108° apart), 1 N at 1.44 to 1.48 Å and 1 C at 1.53 Å (N–C–C 109 to 113°)", "C3 and C7": "1 N at 1.35 to 1.41 Å and 2 C at 1.40 to 1.42 Å", "C5": "3 H at 1.09 Å and 1 C at 1.51 Å", "C6": "2 O at 1.26 and 1.27 Å (123° apart) and 1 C at 1.51 Å", "H1, H2, H4, H5, H7, H8, H9, H10, H11, H12 and H13": "1 C at 1.08 to 1.09 Å", "H3, H14 and H15": "1 N at 1.05 Å, facing 1 O at 1.68 to 1.70 Å (N–H···O 164 to 172°)", "H6": "1 N at 1.02 Å, facing 1 O at 2.08 Å (N–H···O 138°)", "O1 and O3": "1 N at 1.24 to 1.25 Å", "O2 and O4": "1 C at 1.26 to 1.27 Å", "N1": "1 H at 1.02 Å and 2 C at 1.35 and 1.44 Å (C–N–C 125°)", "N2": "2 O at 1.24 and 1.25 Å (121° apart) and 1 C at 1.41 Å", "N3": "3 H at 1.05 Å and 1 C at 1.48 Å"}, "lowest_mixture_of_other_formulas": [{"formula": "NH3·H2O", "space_group": "Pbca", "share_of_atoms": 0.438, "formation_energy_eV_per_atom": -0.675}, {"formula": "C", "share_of_atoms": 0.297}, {"formula": "(NH4)2CO3·H2O", "space_group": "Pnma", "share_of_atoms": 0.266, "formation_energy_eV_per_atom": -0.855, "structure_is_from": "OQMD"}], "energy_above_that_mixture_meV_per_atom": 239}, "measured": ["Measured at 298 K: a = 5.608 Å, b = 11.314 Å, c = 9.573 Å and β = 101.78° (Prakash and Radhakrishnan, Chemistry of Materials, 2006; COD 4001514). The relaxed volume is 6.7% smaller. In the measured cell, the relaxed fractional coordinates put every atom but H within 0.24 Å of its measured place, and every H within 0.33 Å. A measured place of H is often rough, above all where it was found with X-rays, which hardly see H and put it too near the atom that it is bonded to."], "notes_on_the_results": {"notes": ["DFT reaches this structure both by itself and after a learned potential has taken the relaxation's first steps. No distortion of lower symmetry was looked for, except any that an order of spins or orbitals brings, so the crystal may be unstable against one.", "Its volume ends 7% smaller than in the measured structure from which it began. The calculation leaves out thermal and zero-point expansion.", "The strongest bonds, judged by their lengths, form separate C₈H₁₂O₂N₃ and C₂H₃O₂ groups, and the shortest contact between those is H–O at 1.68 Å. Between atoms other than H it is O–N at 2.72 Å.", "No moments survive from a start with parallel spins.", "The band gap is indirect, from the zone-boundary point k = (0, 0.5, 0) to the zone-boundary point k = (0.5, 0.5, 0). The least direct gap lies at a point near k = (0.22, 0.44, −0.11). Here k is in the reciprocal axes of the conventional cell.", "In our tests on crystals of molecules, so narrow a gap in r²SCAN+rVV10 was typically 25 to 40% narrower than HSE06's, which may itself be too narrow."]}, "run_times": {"relaxation_and_ground_state": ["The learned potential PET-MAD, first guess at the structure, which DFT may not use (64 atoms): 34 s on 4 vCPUs (Intel Xeon).", "r²SCAN+rVV10 single point, 2 runs (64 atoms, 20 k-points, spin-polarised): 26 to 37 s each on 16 vCPUs (Intel Xeon).", "r²SCAN+rVV10 relaxation, 3 runs (64 atoms): from 30 s (12 k-points, 11 steps) to 62 s (84 k-points, 2 steps) on 16 vCPUs, summing to 2.3 min.", "r²SCAN+rVV10 single point with band energies, 3 runs (64 atoms, 20 k-points): from 25 s (bands at 73 k-points) to 27 s (bands at 48 k-points) on 16 vCPUs, summing to 77 s.", "Together these used 76 vCPU-minutes."]}}